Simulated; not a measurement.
{"formula": "RhSi", "space_group": "Pnma", "property": "surface energy and work function", "of": {"face": "(1 0 1)", "termination": "Si, with Si at 0.48 Å and 2 Rh at 0.71 Å beneath it as cut"}, "method": {"name": "r²SCAN on a slab", "program": "our DFT code", "known_error": "In our r²SCAN tests, work functions were 0.2 eV too low on average and up to 0.7 (37 faces of 16 crystals), and five elements' mean surface energies within 21% of measurement; compounds' are untested."}, "notes": ["The surface stress is rough: in our test on one face of a metal, it went from 0.8 to 1.9 N/m with the mesh and the thickness.", "The cut breaks 23.0 Rh–Si (2.41 to 2.47 Å), 15.3 Si–Si (2.66 Å) and 7.7 Rh–Rh (2.84 Å) bonds per nm², for the two new faces together.", "The slab is bare and stoichiometric. A learned potential (PET-OMat) chose its cut and starting positions, from which r²SCAN relaxed it. A reconstruction may have been missed, and no other thickness was tried."], "caution": "The crystal's structure or ground state is in some doubt; see the notes after the results.", "structure": {"cell": {"a": 5.545, "b": 3.089, "c": 6.379}, "sites": [["Rh", "4c", 0.0021, 0.25, 0.2026], ["Si", "4c", 0.1838, 0.25, 0.5568]], "relaxed_in": "r²SCAN", "starting_structure": "a calculated one from the Materials Project", "slab": {"atoms": 24, "thickness_A": 12.6, "surface_cell": {"a": 3.09, "b": 8.45, "gamma": 90.0}}}, "values": {"surface_energy_J_per_m2": 1.99, "work_function_eV": 5.04, "tensile_surface_stress_averaged_over_directions_N_per_m": 3.2, "outer_atoms_move_out_from_slab_middle_A": {"Si": -0.11}}, "ground_state": {"method": "r²SCAN", "program": "our DFT code", "energy_above_hull_meV_per_atom": 0, "magnetic_order": "none"}, "notes_on_the_results": {"notes": ["The remaining notes are on the crystal's structure and ground state.", "Only estimates put some other structures of this formula higher, so one may still be lower. They rest partly on a stored DFT result in VASP's r²SCAN, shifted by a fit to the scale of our DFT code's r²SCAN, and partly on a structure that a learned potential relaxed, and DFT didn't."]}, "run_times": {"this_property": ["The learned potential PET-OMat, first guess at the structure, which DFT may not use (8 atoms): 10 s on 4 vCPUs (AMD EPYC).", "The learned potential PET-OMat, screening and relaxations of candidate slabs, 3 runs (at most 112 atoms): from 32 s (1 face) to 2.3 min (14 faces) on 16 vCPUs, summing to 3.5 min.", "Our DFT code, r²SCAN relaxation in a fixed cell (32 atoms, 42 k-points, cell with vacuum, 5 steps): 53 s on 4 vCPUs (AMD EPYC 9R45).", "Our DFT code, r²SCAN relaxation in a fixed cell, 2 runs (cell with vacuum): 16 s (16 atoms, 84 k-points, 6 steps) and 21 s (24 atoms, 60 k-points, 4 steps) on 16 vCPUs (AMD EPYC).", "Our DFT code, r²SCAN single point, 2 runs: 27 s (8 atoms, 1,920 k-points) and 2.2 min (32 atoms, 80 k-points, cell with vacuum) on 4 vCPUs.", "Our DFT code, r²SCAN single point, 4 runs: from 14 s (8 atoms, 1,980 k-points) to 23 s (24 atoms, 126 k-points, cell with vacuum) on 16 vCPUs (AMD EPYC), summing to 71 s.", "Together these used 99 vCPU-minutes.", "These runs were for 3 cuts of its faces together."]}}